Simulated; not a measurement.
{"material": "amorphous Nb₀.₆Hf₀.₄O₁.₄N₀.₆ on 4H-SiC", "family": "amorphous insulators on GaN and silicon carbide", "design": {"channel": "4H-SiC", "host": "Nb", "guest": "Hf", "share": 0.4, "nitrogen": 0.3}, "what": "one periodic stack of amorphous Nb₀.₆Hf₀.₄O₁.₄N₀.₆ and 4H-SiC(0001), with two interfaces", "formula": "Hf13Nb19C120H24N23O51Si120", "method": "Quenched from the melt with the learned potential PET-MAD, and partly relaxed in r²SCAN with the channel's inner planes held. The barriers use this stack's line-up, HSE06 edges for the channel, and dielectric-dependent PBE0 edges for the vibrating glass. The channel is two mirrored halves, whose backs are capped with hydrogen and face each other across a gap.", "check_against_measurements": {"summary": "Barriers for holes were compared with 18 photoemission values from three groups, mostly of simple oxides on GaN. A change of insulator within one group's values was 0.63 eV off, against 1.03 eV for predicting no change, but among the metal oxides alone it was hardly better than predicting no change. Barriers for electrons failed the same check (1.6 eV off, no better than no change), and oxynitrides, the interface's own dipole and the other properties are unchecked.", "properties": {"barrier for holes": {"bar": "missed, with an error in a change of 0.63 eV, where 0.5 was allowed and predicting no change gives 1.03", "least_change_taken_as_resolved": "0.65 eV"}}, "failed": {"barrier for electrons": "an error in a change of 1.63 eV, against a bar of 0.50 and 1.60 for predicting no change"}}, "known_limit": "Against 12 measured cases on GaN and SiC, ten of this method's conduction edges were within about 0.8 eV, as often high as low. MgO's was about 3 eV too low, and that of an oxide of Al and Ti 1.5 eV too high. So a change in the barrier for electrons between insulators was no better than predicting none.", "caveats": ["By our own rule, a cell is partly crystallised if its cations' strongest Bragg peak is over half a perfect crystal's. Glassy ones have 0.15 to 0.4 of it, and some lie between.", "The hybrid's gaps of these glasses can miss those of real films by about 2 eV either way. Silica's is 9.9 eV against a measured 8.9 (Afanas'ev and Stesmans, 2000), and MgO's barriers on GaN are 2.3 eV for holes and 0.1 for electrons, against a measured 1.2 and 2.8 (Supardan and colleagues, 2019)."], "quench_ps": 13.8, "partly_crystallised": false, "strongest_bragg_peak_of_the_cations": 0.411, "barriers_ev": {"electrons": -0.808, "holes": 1.074}, "r2scan_gap_at_one_k_point_ev": 1.862, "largest_force_left_ev_angstrom": 0.191, "structure_from_learned_potential": {"lattice_angstrom": [[9.228, 5.328, 0.0], [-9.228, 5.328, 0.0], [0.0, 0.0, 46.169]], "sites_fractional": [["Si", 0.9952, 0.5001, 0.5936], ["Si", 0.1627, 0.8319, 0.5938], ["Si", 0.996, 0.0011, 0.5951], ["Si", 0.163, 0.3319, 0.5938], ["Si", 0.3312, 0.6659, 0.5932], ["Si", 0.3285, 0.164, 0.5935], ["Si", 0.497, 0.5002, 0.5928], ["Si", 0.6626, 0.8306, 0.594], ["Si", 0.4969, 0.9992, 0.5928], ["Si", 0.6635, 0.3327, 0.5931], ["Si", 0.8304, 0.6651, 0.5939], ["Si", 0.8299, 0.1673, 0.5938], ["C", 0.1644, 0.666, 0.5803], ["C", 0.3295, 0.9983, 0.5798], ["C", 0.1627, 0.1648, 0.58], ["C", 0.3299, 0.4997, 0.5798], ["C", 0.4979, 0.8325, 0.5799], ["C", 0.4961, 0.3322, 0.5799], ["C", 0.6653, 0.6658, 0.58], ["C", 0.8295, 0.9991, 0.5807], ["C", 0.6637, 0.1658, 0.5798], ["C", 0.8297, 0.4999, 0.5798], ["C", 0.9966, 0.8335, 0.5807], ["C", 0.9972, 0.3341, 0.5802], ["Si", 0.1664, 0.6665, 0.5392], ["Si", 0.3324, 0.9997, 0.539], ["Si", 0.1658, 0.166, 0.5393], ["Si", 0.3326, 0.4999, 0.539], ["Si", 0.4998, 0.8332, 0.539], ["Si", 0.4992, 0.3331, 0.5391], ["Si", 0.6667, 0.6666, 0.5391], ["Si", 0.8328, 0.9998, 0.5395], ["Si", 0.6663, 0.1664, 0.539], ["Si", 0.8326, 0.5001, 0.539], ["Si", 0.9995, 0.8337, 0.5394], ["Si", 0.9996, 0.3335, 0.5393], ["C", 0.1667, 0.5, 0.5255], ["C", 0.3333, 0.8333, 0.5255], ["C", 0.1667, 1.0, 0.5255], ["C", 0.3333, 0.3333, 0.5255], ["C", 0.5, 0.6667, 0.5255], ["C", 0.5, 0.1667, 0.5255], ["C", 0.6667, 0.5, 0.5255], ["C", 0.8333, 0.8333, 0.5255], ["C", 0.6667, 1.0, 0.5255], ["C", 0.8333, 0.3333, 0.5255], ["C", 0.0, 0.6667, 0.5255], ["C", 0.0, 0.1667, 0.5255], ["Si", 0.1667, 0.5, 0.4845], ["Si", 0.3333, 0.8333, 0.4845], ["Si", 0.1667, 1.0, 0.4845], ["Si", 0.3333, 0.3333, 0.4845], ["Si", 0.5, 0.6667, 0.4845], ["Si", 0.5, 0.1667, 0.4845], ["Si", 0.6667, 0.5, 0.4845], ["Si", 0.8333, 0.8333, 0.4845], ["Si", 0.6667, 1.0, 0.4845], ["Si", 0.8333, 0.3333, 0.4845], ["Si", 0.0, 0.6667, 0.4845], ["Si", 0.0, 0.1667, 0.4845], ["C", 0.1667, 0.6667, 0.4708], ["C", 0.3333, 0.0, 0.4708], ["C", 0.1667, 0.1667, 0.4708], ["C", 0.3333, 0.5, 0.4708], ["C", 0.5, 0.8333, 0.4708], ["C", 0.5, 0.3333, 0.4708], ["C", 0.6667, 0.6667, 0.4708], ["C", 0.8333, 0.0, 0.4708], ["C", 0.6667, 0.1667, 0.4708], ["C", 0.8333, 0.5, 0.4708], ["C", 0.0, 0.8333, 0.4708], ["C", 0.0, 0.3333, 0.4708], ["Si", 0.1667, 0.6667, 0.4299], ["Si", 0.3333, 0.0, 0.4299], ["Si", 0.1667, 0.1667, 0.4299], ["Si", 0.3333, 0.5, 0.4299], ["Si", 0.5, 0.8333, 0.4299], ["Si", 0.5, 0.3333, 0.4299], ["Si", 0.6667, 0.6667, 0.4299], ["Si", 0.8333, 0.0, 0.4299], ["Si", 0.6667, 0.1667, 0.4299], ["Si", 0.8333, 0.5, 0.4299], ["Si", 0.0, 0.8333, 0.4299], ["Si", 0.0, 0.3333, 0.4299], ["C", 1.0, 0.5, 0.4164], ["C", 0.1667, 0.8333, 0.4164], ["C", 0.0, 0.0, 0.4164], ["C", 0.1667, 0.3333, 0.4164], ["C", 0.3333, 0.6667, 0.4164], ["C", 0.3333, 0.1667, 0.4164], ["C", 0.5, 0.5, 0.4164], ["C", 0.6667, 0.8333, 0.4164], ["C", 0.5, 1.0, 0.4164], ["C", 0.6667, 0.3333, 0.4164], ["C", 0.8333, 0.6667, 0.4164], ["C", 0.8333, 0.1667, 0.4164], ["Si", 1.0, 0.5, 0.3754], ["Si", 0.1667, 0.8333, 0.3754], ["Si", 0.0, 0.0, 0.3754], ["Si", 0.1667, 0.3333, 0.3754], ["Si", 0.3333, 0.6667, 0.3754], ["Si", 0.3333, 0.1667, 0.3754], ["Si", 0.5, 0.5, 0.3754], ["Si", 0.6667, 0.8333, 0.3754], ["Si", 0.5, 1.0, 0.3754], ["Si", 0.6667, 0.3333, 0.3754], ["Si", 0.8333, 0.6667, 0.3754], ["Si", 0.8333, 0.1667, 0.3754], ["C", 0.1667, 0.6667, 0.3618], ["C", 0.3333, 0.0, 0.3618], ["C", 0.1667, 0.1667, 0.3618], ["C", 0.3333, 0.5, 0.3618], ["C", 0.5, 0.8333, 0.3618], ["C", 0.5, 0.3333, 0.3618], ["C", 0.6667, 0.6667, 0.3618], ["C", 0.8333, 0.0, 0.3618], ["C", 0.6667, 0.1667, 0.3618], ["C", 0.8333, 0.5, 0.3618], ["C", 0.0, 0.8333, 0.3618], ["C", 0.0, 0.3333, 0.3618], ["H", 0.1667, 0.6667, 0.3386], ["H", 0.3333, 0.0, 0.3386], ["H", 0.1667, 0.1667, 0.3386], ["H", 0.3333, 0.5, 0.3386], ["H", 0.5, 0.8333, 0.3386], ["H", 0.5, 0.3333, 0.3386], ["H", 0.6667, 0.6667, 0.3386], ["H", 0.8333, 0.0, 0.3386], ["H", 0.6667, 0.1667, 0.3386], ["H", 0.8333, 0.5, 0.3386], ["H", 0.0, 0.8333, 0.3386], ["H", 0.0, 0.3333, 0.3386], ["Si", 0.9964, 0.5011, 0.0003], ["Si", 0.169, 0.8372, 0.9998], ["Si", 0.0008, 0.0022, 0.9992], ["Si", 0.1578, 0.339, 0.9969], ["Si", 0.3347, 0.6703, 0.9997], ["Si", 0.3359, 0.1718, 0.999], ["Si", 0.5001, 0.5029, 0.0012], ["Si", 0.6713, 0.8377, 0.9997], ["Si", 0.5007, 0.0053, 0.9991], ["Si", 0.668, 0.3395, 0.0018], ["Si", 0.8374, 0.674, 0.001], ["Si", 0.8357, 0.169, 0.0015], ["C", 0.1662, 0.6677, 0.0128], ["C", 0.3344, 0.0042, 0.0134], ["C", 0.167, 0.1729, 0.011], ["C", 0.33, 0.5012, 0.0126], ["C", 0.502, 0.8375, 0.013], ["C", 0.5001, 0.3363, 0.0143], ["C", 0.6686, 0.6705, 0.014], ["C", 0.8354, 0.0025, 0.0141], ["C", 0.6675, 0.1702, 0.0135], ["C", 0.8341, 0.5055, 0.0142], ["C", 0.0036, 0.8384, 0.0138], ["C", 0.9975, 0.3368, 0.0144], ["Si", 0.1667, 0.6667, 0.0542], ["Si", 0.3335, 0.0007, 0.0543], ["Si", 0.1667, 0.1682, 0.0534], ["Si", 0.332, 0.4998, 0.054], ["Si", 0.5003, 0.834, 0.0542], ["Si", 0.4997, 0.3335, 0.0548], ["Si", 0.6671, 0.6676, 0.0547], ["Si", 0.8338, 0.0001, 0.0547], ["Si", 0.6665, 0.1669, 0.0546], ["Si", 0.8336, 0.501, 0.0549], ["Si", 0.0009, 0.8345, 0.0545], ["Si", 0.0, 0.3341, 0.0548], ["C", 0.1667, 0.5, 0.0681], ["C", 0.3333, 0.8333, 0.0681], ["C", 0.1667, 1.0, 0.0681], ["C", 0.3333, 0.3333, 0.0681], ["C", 0.5, 0.6667, 0.0681], ["C", 0.5, 0.1667, 0.0681], ["C", 0.6667, 0.5, 0.0681], ["C", 0.8333, 0.8333, 0.0681], ["C", 0.6667, 1.0, 0.0681], ["C", 0.8333, 0.3333, 0.0681], ["C", 0.0, 0.6667, 0.0681], ["C", 0.0, 0.1667, 0.0681], ["Si", 0.1667, 0.5, 0.1091], ["Si", 0.3333, 0.8333, 0.1091], ["Si", 0.1667, 1.0, 0.1091], ["Si", 0.3333, 0.3333, 0.1091], ["Si", 0.5, 0.6667, 0.1091], ["Si", 0.5, 0.1667, 0.1091], ["Si", 0.6667, 0.5, 0.1091], ["Si", 0.8333, 0.8333, 0.1091], ["Si", 0.6667, 1.0, 0.1091], ["Si", 0.8333, 0.3333, 0.1091], ["Si", 0.0, 0.6667, 0.1091], ["Si", 0.0, 0.1667, 0.1091], ["C", 0.1667, 0.6667, 0.1227], ["C", 0.3333, 0.0, 0.1227], ["C", 0.1667, 0.1667, 0.1227], ["C", 0.3333, 0.5, 0.1227], ["C", 0.5, 0.8333, 0.1227], ["C", 0.5, 0.3333, 0.1227], ["C", 0.6667, 0.6667, 0.1227], ["C", 0.8333, 0.0, 0.1227], ["C", 0.6667, 0.1667, 0.1227], ["C", 0.8333, 0.5, 0.1227], ["C", 0.0, 0.8333, 0.1227], ["C", 0.0, 0.3333, 0.1227], ["Si", 0.1667, 0.6667, 0.1636], ["Si", 0.3333, 0.0, 0.1636], ["Si", 0.1667, 0.1667, 0.1636], ["Si", 0.3333, 0.5, 0.1636], ["Si", 0.5, 0.8333, 0.1636], ["Si", 0.5, 0.3333, 0.1636], ["Si", 0.6667, 0.6667, 0.1636], ["Si", 0.8333, 0.0, 0.1636], ["Si", 0.6667, 0.1667, 0.1636], ["Si", 0.8333, 0.5, 0.1636], ["Si", 0.0, 0.8333, 0.1636], ["Si", 0.0, 0.3333, 0.1636], ["C", 1.0, 0.5, 0.1771], ["C", 0.1667, 0.8333, 0.1771], ["C", 0.0, 0.0, 0.1771], ["C", 0.1667, 0.3333, 0.1771], ["C", 0.3333, 0.6667, 0.1771], ["C", 0.3333, 0.1667, 0.1771], ["C", 0.5, 0.5, 0.1771], ["C", 0.6667, 0.8333, 0.1771], ["C", 0.5, 1.0, 0.1771], ["C", 0.6667, 0.3333, 0.1771], ["C", 0.8333, 0.6667, 0.1771], ["C", 0.8333, 0.1667, 0.1771], ["Si", 1.0, 0.5, 0.2181], ["Si", 0.1667, 0.8333, 0.2181], ["Si", 0.0, 0.0, 0.2181], ["Si", 0.1667, 0.3333, 0.2181], ["Si", 0.3333, 0.6667, 0.2181], ["Si", 0.3333, 0.1667, 0.2181], ["Si", 0.5, 0.5, 0.2181], ["Si", 0.6667, 0.8333, 0.2181], ["Si", 0.5, 1.0, 0.2181], ["Si", 0.6667, 0.3333, 0.2181], ["Si", 0.8333, 0.6667, 0.2181], ["Si", 0.8333, 0.1667, 0.2181], ["C", 0.1667, 0.6667, 0.2318], ["C", 0.3333, 0.0, 0.2318], ["C", 0.1667, 0.1667, 0.2318], ["C", 0.3333, 0.5, 0.2318], ["C", 0.5, 0.8333, 0.2318], ["C", 0.5, 0.3333, 0.2318], ["C", 0.6667, 0.6667, 0.2318], ["C", 0.8333, 0.0, 0.2318], ["C", 0.6667, 0.1667, 0.2318], ["C", 0.8333, 0.5, 0.2318], ["C", 0.0, 0.8333, 0.2318], ["C", 0.0, 0.3333, 0.2318], ["H", 0.1667, 0.6667, 0.255], ["H", 0.3333, 0.0, 0.255], ["H", 0.1667, 0.1667, 0.255], ["H", 0.3333, 0.5, 0.255], ["H", 0.5, 0.8333, 0.255], ["H", 0.5, 0.3333, 0.255], ["H", 0.6667, 0.6667, 0.255], ["H", 0.8333, 0.0, 0.255], ["H", 0.6667, 0.1667, 0.255], ["H", 0.8333, 0.5, 0.255], ["H", 0.0, 0.8333, 0.255], ["H", 0.0, 0.3333, 0.255], ["O", 0.9713, 0.4885, 0.9644], ["Hf", 0.6722, 0.007, 0.9375], ["O", 0.6502, 0.6908, 0.6828], ["Hf", 0.5087, 0.1953, 0.9369], ["N", 0.9107, 0.4252, 0.7455], ["O", 0.5042, 0.5106, 0.9662], ["O", 0.1583, 0.1729, 0.6801], ["Hf", 0.9868, 0.1968, 0.6566], ["N", 0.986, 0.8091, 0.6774], ["O", 0.4805, 0.82, 0.68], ["Nb", 0.34, 0.3419, 0.6517], ["N", 0.4158, 0.3867, 0.8611], ["O", 0.1505, 0.658, 0.6757], ["N", 0.6854, 0.8431, 0.9622], ["N", 0.4827, 0.1446, 0.8193], ["O", 0.0331, 0.3433, 0.6894], ["O", 0.0227, 0.8785, 0.9096], ["Nb", 0.9581, 0.2075, 0.8288], ["N", 0.4832, 0.5029, 0.6301], ["Nb", 0.5053, 0.6644, 0.6577], ["Hf", 0.519, 0.1849, 0.6555], ["Hf", 0.6512, 0.9996, 0.7019], ["N", 0.9903, 0.0016, 0.6328], ["N", 0.8964, 0.293, 0.8535], ["O", 0.6581, 0.326, 0.6283], ["Nb", 0.3101, 0.9171, 0.723], ["N", 0.8112, 0.9729, 0.9078], ["Nb", 0.7447, 0.3203, 0.7241], ["Nb", 0.4021, 0.2454, 0.7577], ["O", 0.623, 0.2469, 0.871], ["Hf", 0.5044, 0.6534, 0.9389], ["Hf", 0.764, 0.5177, 0.9354], ["N", 0.1628, 0.321, 0.6306], ["O", 0.8701, 0.4918, 0.6918], ["O", 0.1895, 0.7051, 0.9059], ["Nb", 0.4758, 0.0629, 0.858], ["Hf", 0.0679, 0.5325, 0.7118], ["N", 0.3254, 0.9762, 0.6822], ["O", 0.2502, 0.0503, 0.857], ["O", 0.8425, 0.1659, 0.9657], ["O", 0.7565, 0.4061, 0.8168], ["N", 0.6489, 0.8029, 0.6309], ["O", 0.399, 0.5217, 0.9061], ["O", 0.4887, 0.9397, 0.7324], ["O", 0.0007, 0.5949, 0.8524], ["O", 0.6699, 0.3511, 0.9658], ["Nb", 0.9725, 0.6393, 0.6587], ["O", 0.9833, 0.5137, 0.6286], ["N", 0.1599, 0.8247, 0.6317], ["O", 0.2789, 0.0453, 0.745], ["O", 0.5745, 0.3835, 0.9147], ["O", 0.5009, 0.8308, 0.9179], ["Nb", 0.6628, 0.2471, 0.797], ["N", 0.5045, 0.0144, 0.9615], ["O", 0.2424, 0.5349, 0.8597], ["N", 0.6107, 0.2895, 0.7561], ["O", 0.8584, 0.9996, 0.8383], ["Nb", 0.8261, 0.4188, 0.8697], ["O", 0.8048, 0.1815, 0.7922], ["O", 0.3138, 0.8473, 0.8511], ["Hf", 0.3231, 0.8381, 0.9365], ["N", 0.3691, 0.027, 0.9082], ["Nb", 0.8551, 0.858, 0.9338], ["N", 0.1399, 0.2377, 0.8474], ["O", 0.0739, 0.3294, 0.7952], ["O", 0.9875, 0.9853, 0.9639], ["O", 0.0441, 0.1795, 0.7409], ["Nb", 0.1857, 0.6718, 0.8665], ["O", 0.219, 0.206, 0.9065], ["O", 0.6075, 0.7146, 0.8635], ["O", 0.3349, 0.2902, 0.7914], ["O", 0.7758, 0.1569, 0.7328], ["O", 0.0695, 0.3482, 0.9069], ["Nb", 0.9757, 0.284, 0.7604], ["N", 0.3886, 0.3599, 0.7322], ["N", 0.7004, 0.6662, 0.9187], ["O", 0.1612, 0.4541, 0.7396], ["O", 0.3469, 0.6817, 0.9634], ["O", 0.3379, 0.4832, 0.6804], ["O", 0.122, 0.3503, 0.9627], ["O", 0.8366, 0.669, 0.6303], ["Nb", 0.9509, 0.3392, 0.9366], ["O", 0.821, 0.005, 0.6817], ["N", 0.6026, 0.9894, 0.8595], ["O", 0.1815, 0.8351, 0.9647], ["Hf", 0.2058, 0.3271, 0.7131], ["O", 0.6532, 0.1744, 0.6876], ["Nb", 0.1981, 0.0334, 0.8966], ["Nb", 0.2312, 0.371, 0.8798], ["Hf", 0.1536, 0.995, 0.6587], ["O", 0.3591, 0.181, 0.9639], ["O", 0.4679, 0.3069, 0.6779], ["Hf", 0.823, 0.836, 0.6585], ["O", 0.8484, 0.6816, 0.9653], ["O", 0.8349, 0.1745, 0.6291], ["O", 0.7356, 0.5403, 0.8648], ["O", 0.3412, 0.6774, 0.6295], ["O", 0.7344, 0.2078, 0.9236], ["N", 0.4769, 0.9901, 0.6302], ["N", 0.8885, 0.4668, 0.9087], ["Hf", 0.3221, 0.2314, 0.8317], ["Nb", 0.3335, 0.8379, 0.6524], ["N", 0.3289, 0.1616, 0.6312], ["Nb", 0.7205, 0.9172, 0.8683], ["Nb", 0.5798, 0.5399, 0.8816], ["O", 0.1687, 0.7324, 0.7314]]}, "structure_after_r2scan": {"lattice_angstrom": [[9.228, 5.328, 0.0], [-9.228, 5.328, 0.0], [0.0, 0.0, 46.169]], "sites_fractional": [["Si", 0.9969, 0.4991, 0.5934], ["Si", 0.1648, 0.8308, 0.5938], ["Si", 0.9983, 0.0003, 0.595], ["Si", 0.1655, 0.3314, 0.5937], ["Si", 0.3331, 0.6654, 0.593], ["Si", 0.3307, 0.1635, 0.5935], ["Si", 0.499, 0.4996, 0.5922], ["Si", 0.6646, 0.8298, 0.5937], ["Si", 0.4988, 0.9987, 0.5927], ["Si", 0.6656, 0.3323, 0.5929], ["Si", 0.8327, 0.6644, 0.5937], ["Si", 0.8324, 0.167, 0.5939], ["C", 0.166, 0.6651, 0.5803], ["C", 0.3312, 0.9977, 0.5798], ["C", 0.1647, 0.1644, 0.5799], ["C", 0.3317, 0.4995, 0.5797], ["C", 0.4996, 0.8321, 0.5799], ["C", 0.4982, 0.3317, 0.5798], ["C", 0.6675, 0.6652, 0.5799], ["C", 0.8314, 0.9988, 0.5808], ["C", 0.666, 0.1655, 0.5799], ["C", 0.8314, 0.4991, 0.5797], ["C", 0.9988, 0.8328, 0.5808], ["C", 0.9992, 0.3336, 0.5803], ["Si", 0.1666, 0.6663, 0.5392], ["Si", 0.3325, 0.9995, 0.539], ["Si", 0.1661, 0.1659, 0.5393], ["Si", 0.3326, 0.4998, 0.5389], ["Si", 0.5001, 0.8332, 0.539], ["Si", 0.4994, 0.3329, 0.539], ["Si", 0.6671, 0.6664, 0.539], ["Si", 0.8331, 0.9997, 0.5395], ["Si", 0.6666, 0.1663, 0.5391], ["Si", 0.8328, 0.4999, 0.539], ["Si", 0.9999, 0.8335, 0.5395], ["Si", 1.0, 0.3334, 0.5393], ["C", 0.1667, 0.5, 0.5255], ["C", 0.3333, 0.8333, 0.5255], ["C", 0.1667, 1.0, 0.5255], ["C", 0.3333, 0.3333, 0.5255], ["C", 0.5, 0.6667, 0.5255], ["C", 0.5, 0.1667, 0.5255], ["C", 0.6667, 0.5, 0.5255], ["C", 0.8333, 0.8333, 0.5255], ["C", 0.6667, 1.0, 0.5255], ["C", 0.8333, 0.3333, 0.5255], ["C", 0.0, 0.6667, 0.5255], ["C", 0.0, 0.1667, 0.5255], ["Si", 0.1667, 0.5, 0.4845], ["Si", 0.3333, 0.8333, 0.4845], ["Si", 0.1667, 1.0, 0.4845], ["Si", 0.3333, 0.3333, 0.4845], ["Si", 0.5, 0.6667, 0.4845], ["Si", 0.5, 0.1667, 0.4845], ["Si", 0.6667, 0.5, 0.4845], ["Si", 0.8333, 0.8333, 0.4845], ["Si", 0.6667, 1.0, 0.4845], ["Si", 0.8333, 0.3333, 0.4845], ["Si", 0.0, 0.6667, 0.4845], ["Si", 0.0, 0.1667, 0.4845], ["C", 0.1667, 0.6667, 0.4708], ["C", 0.3333, 0.0, 0.4708], ["C", 0.1667, 0.1667, 0.4708], ["C", 0.3333, 0.5, 0.4708], ["C", 0.5, 0.8333, 0.4708], ["C", 0.5, 0.3333, 0.4708], ["C", 0.6667, 0.6667, 0.4708], ["C", 0.8333, 0.0, 0.4708], ["C", 0.6667, 0.1667, 0.4708], ["C", 0.8333, 0.5, 0.4708], ["C", 0.0, 0.8333, 0.4708], ["C", 0.0, 0.3333, 0.4708], ["Si", 0.1667, 0.6667, 0.4299], ["Si", 0.3333, 0.0, 0.4299], ["Si", 0.1667, 0.1667, 0.4299], ["Si", 0.3333, 0.5, 0.4299], ["Si", 0.5, 0.8333, 0.4299], ["Si", 0.5, 0.3333, 0.4299], ["Si", 0.6667, 0.6667, 0.4299], ["Si", 0.8333, 0.0, 0.4299], ["Si", 0.6667, 0.1667, 0.4299], ["Si", 0.8333, 0.5, 0.4299], ["Si", 0.0, 0.8333, 0.4299], ["Si", 0.0, 0.3333, 0.4299], ["C", 1.0, 0.5, 0.4164], ["C", 0.1667, 0.8333, 0.4164], ["C", 0.0, 0.0, 0.4164], ["C", 0.1667, 0.3333, 0.4164], ["C", 0.3333, 0.6667, 0.4164], ["C", 0.3333, 0.1667, 0.4164], ["C", 0.5, 0.5, 0.4164], ["C", 0.6667, 0.8333, 0.4164], ["C", 0.5, 1.0, 0.4164], ["C", 0.6667, 0.3333, 0.4164], ["C", 0.8333, 0.6667, 0.4164], ["C", 0.8333, 0.1667, 0.4164], ["Si", 1.0, 0.5, 0.3754], ["Si", 0.1667, 0.8333, 0.3754], ["Si", 0.0, 0.0, 0.3754], ["Si", 0.1667, 0.3333, 0.3754], ["Si", 0.3333, 0.6667, 0.3754], ["Si", 0.3333, 0.1667, 0.3754], ["Si", 0.5, 0.5, 0.3754], ["Si", 0.6667, 0.8333, 0.3754], ["Si", 0.5, 1.0, 0.3754], ["Si", 0.6667, 0.3333, 0.3754], ["Si", 0.8333, 0.6667, 0.3754], ["Si", 0.8333, 0.1667, 0.3754], ["C", 0.1667, 0.6667, 0.3618], ["C", 0.3333, 0.0, 0.3618], ["C", 0.1667, 0.1667, 0.3618], ["C", 0.3333, 0.5, 0.3618], ["C", 0.5, 0.8333, 0.3618], ["C", 0.5, 0.3333, 0.3618], ["C", 0.6667, 0.6667, 0.3618], ["C", 0.8333, 0.0, 0.3618], ["C", 0.6667, 0.1667, 0.3618], ["C", 0.8333, 0.5, 0.3618], ["C", 0.0, 0.8333, 0.3618], ["C", 0.0, 0.3333, 0.3618], ["H", 0.1667, 0.6667, 0.3386], ["H", 0.3333, 0.0, 0.3386], ["H", 0.1667, 0.1667, 0.3386], ["H", 0.3333, 0.5, 0.3386], ["H", 0.5, 0.8333, 0.3386], ["H", 0.5, 0.3333, 0.3386], ["H", 0.6667, 0.6667, 0.3386], ["H", 0.8333, 0.0, 0.3386], ["H", 0.6667, 0.1667, 0.3386], ["H", 0.8333, 0.5, 0.3386], ["H", 0.0, 0.8333, 0.3386], ["H", 0.0, 0.3333, 0.3386], ["Si", 0.9956, 0.4972, 0.0001], ["Si", 0.1701, 0.834, 0.9997], ["Si", 0.0011, 0.9994, 0.9994], ["Si", 0.1597, 0.3357, 0.9982], ["Si", 0.3362, 0.6671, 0.9996], ["Si", 0.3324, 0.1687, 0.0006], ["Si", 0.5007, 0.5002, 0.0012], ["Si", 0.6729, 0.8357, 0.9993], ["Si", 0.5029, 0.0052, 0.9985], ["Si", 0.6667, 0.3342, 0.0019], ["Si", 0.8383, 0.6711, 0.0014], ["Si", 0.8364, 0.1676, 0.0018], ["C", 0.1667, 0.6645, 0.0126], ["C", 0.3351, 0.002, 0.0133], ["C", 0.1653, 0.1697, 0.0122], ["C", 0.3316, 0.4992, 0.0129], ["C", 0.503, 0.8362, 0.0123], ["C", 0.4999, 0.3336, 0.0144], ["C", 0.6691, 0.6683, 0.0139], ["C", 0.8361, 0.0007, 0.014], ["C", 0.6683, 0.1679, 0.0138], ["C", 0.833, 0.5017, 0.0141], ["C", 0.0048, 0.836, 0.0139], ["C", 0.9984, 0.3349, 0.0147], ["Si", 0.1666, 0.6658, 0.0541], ["Si", 0.3338, 0.0001, 0.0542], ["Si", 0.166, 0.1673, 0.0539], ["Si", 0.3323, 0.4995, 0.0541], ["Si", 0.5007, 0.8341, 0.0539], ["Si", 0.4998, 0.3333, 0.0549], ["Si", 0.6671, 0.6673, 0.0546], ["Si", 0.8337, 0.9996, 0.0546], ["Si", 0.6664, 0.1663, 0.0547], ["Si", 0.8333, 0.5002, 0.0549], ["Si", 0.0012, 0.8341, 0.0546], ["Si", 0.0, 0.3338, 0.0549], ["C", 0.1667, 0.5, 0.0681], ["C", 0.3333, 0.8333, 0.0681], ["C", 0.1667, 1.0, 0.0681], ["C", 0.3333, 0.3333, 0.0681], ["C", 0.5, 0.6667, 0.0681], ["C", 0.5, 0.1667, 0.0681], ["C", 0.6667, 0.5, 0.0681], ["C", 0.8333, 0.8333, 0.0681], ["C", 0.6667, 1.0, 0.0681], ["C", 0.8333, 0.3333, 0.0681], ["C", 0.0, 0.6667, 0.0681], ["C", 0.0, 0.1667, 0.0681], ["Si", 0.1667, 0.5, 0.1091], ["Si", 0.3333, 0.8333, 0.1091], ["Si", 0.1667, 1.0, 0.1091], ["Si", 0.3333, 0.3333, 0.1091], ["Si", 0.5, 0.6667, 0.1091], ["Si", 0.5, 0.1667, 0.1091], ["Si", 0.6667, 0.5, 0.1091], ["Si", 0.8333, 0.8333, 0.1091], ["Si", 0.6667, 1.0, 0.1091], ["Si", 0.8333, 0.3333, 0.1091], ["Si", 0.0, 0.6667, 0.1091], ["Si", 0.0, 0.1667, 0.1091], ["C", 0.1667, 0.6667, 0.1227], ["C", 0.3333, 0.0, 0.1227], ["C", 0.1667, 0.1667, 0.1227], ["C", 0.3333, 0.5, 0.1227], ["C", 0.5, 0.8333, 0.1227], ["C", 0.5, 0.3333, 0.1227], ["C", 0.6667, 0.6667, 0.1227], ["C", 0.8333, 0.0, 0.1227], ["C", 0.6667, 0.1667, 0.1227], ["C", 0.8333, 0.5, 0.1227], ["C", 0.0, 0.8333, 0.1227], ["C", 0.0, 0.3333, 0.1227], ["Si", 0.1667, 0.6667, 0.1636], ["Si", 0.3333, 0.0, 0.1636], ["Si", 0.1667, 0.1667, 0.1636], ["Si", 0.3333, 0.5, 0.1636], ["Si", 0.5, 0.8333, 0.1636], ["Si", 0.5, 0.3333, 0.1636], ["Si", 0.6667, 0.6667, 0.1636], ["Si", 0.8333, 0.0, 0.1636], ["Si", 0.6667, 0.1667, 0.1636], ["Si", 0.8333, 0.5, 0.1636], ["Si", 0.0, 0.8333, 0.1636], ["Si", 0.0, 0.3333, 0.1636], ["C", 1.0, 0.5, 0.1771], ["C", 0.1667, 0.8333, 0.1771], ["C", 0.0, 0.0, 0.1771], ["C", 0.1667, 0.3333, 0.1771], ["C", 0.3333, 0.6667, 0.1771], ["C", 0.3333, 0.1667, 0.1771], ["C", 0.5, 0.5, 0.1771], ["C", 0.6667, 0.8333, 0.1771], ["C", 0.5, 1.0, 0.1771], ["C", 0.6667, 0.3333, 0.1771], ["C", 0.8333, 0.6667, 0.1771], ["C", 0.8333, 0.1667, 0.1771], ["Si", 1.0, 0.5, 0.2181], ["Si", 0.1667, 0.8333, 0.2181], ["Si", 0.0, 0.0, 0.2181], ["Si", 0.1667, 0.3333, 0.2181], ["Si", 0.3333, 0.6667, 0.2181], ["Si", 0.3333, 0.1667, 0.2181], ["Si", 0.5, 0.5, 0.2181], ["Si", 0.6667, 0.8333, 0.2181], ["Si", 0.5, 1.0, 0.2181], ["Si", 0.6667, 0.3333, 0.2181], ["Si", 0.8333, 0.6667, 0.2181], ["Si", 0.8333, 0.1667, 0.2181], ["C", 0.1667, 0.6667, 0.2318], ["C", 0.3333, 0.0, 0.2318], ["C", 0.1667, 0.1667, 0.2318], ["C", 0.3333, 0.5, 0.2318], ["C", 0.5, 0.8333, 0.2318], ["C", 0.5, 0.3333, 0.2318], ["C", 0.6667, 0.6667, 0.2318], ["C", 0.8333, 0.0, 0.2318], ["C", 0.6667, 0.1667, 0.2318], ["C", 0.8333, 0.5, 0.2318], ["C", 0.0, 0.8333, 0.2318], ["C", 0.0, 0.3333, 0.2318], ["H", 0.1667, 0.6667, 0.255], ["H", 0.3333, 0.0, 0.255], ["H", 0.1667, 0.1667, 0.255], ["H", 0.3333, 0.5, 0.255], ["H", 0.5, 0.8333, 0.255], ["H", 0.5, 0.3333, 0.255], ["H", 0.6667, 0.6667, 0.255], ["H", 0.8333, 0.0, 0.255], ["H", 0.6667, 0.1667, 0.255], ["H", 0.8333, 0.5, 0.255], ["H", 0.0, 0.8333, 0.255], ["H", 0.0, 0.3333, 0.255], ["O", 0.9653, 0.4783, 0.9644], ["Hf", 0.6816, 0.0055, 0.9371], ["O", 0.6535, 0.6886, 0.6825], ["Hf", 0.4829, 0.1896, 0.9385], ["N", 0.9243, 0.4182, 0.7464], ["O", 0.5046, 0.5059, 0.9662], ["O", 0.1646, 0.17, 0.6801], ["Hf", 0.9925, 0.1945, 0.6564], ["N", 0.9905, 0.8064, 0.6775], ["O", 0.4851, 0.8185, 0.6799], ["Nb", 0.3464, 0.3428, 0.6515], ["N", 0.4375, 0.3795, 0.8611], ["O", 0.1557, 0.6552, 0.6756], ["N", 0.69, 0.8402, 0.9616], ["N", 0.4999, 0.13, 0.8173], ["O", 0.0436, 0.3414, 0.6895], ["O", 0.0302, 0.872, 0.9093], ["Nb", 0.9791, 0.1969, 0.8287], ["N", 0.4865, 0.5006, 0.6296], ["Nb", 0.51, 0.6644, 0.6574], ["Hf", 0.5255, 0.1852, 0.6556], ["Hf", 0.6599, 0.9984, 0.702], ["N", 0.995, 0.0004, 0.6329], ["N", 0.9079, 0.2728, 0.8538], ["O", 0.661, 0.3252, 0.6282], ["Nb", 0.3185, 0.9149, 0.7235], ["N", 0.8119, 0.9523, 0.907], ["Nb", 0.7608, 0.3206, 0.7237], ["Nb", 0.4183, 0.2447, 0.7577], ["O", 0.6275, 0.2206, 0.8721], ["Hf", 0.5172, 0.6516, 0.9382], ["Hf", 0.776, 0.5069, 0.9375], ["N", 0.1688, 0.3203, 0.6307], ["O", 0.8783, 0.4872, 0.6928], ["O", 0.1999, 0.6892, 0.9065], ["Nb", 0.4849, 0.0429, 0.8551], ["Hf", 0.0798, 0.5289, 0.7119], ["N", 0.3299, 0.9741, 0.6826], ["O", 0.2718, 0.0433, 0.8555], ["O", 0.8404, 0.1656, 0.9661], ["O", 0.7712, 0.3922, 0.8141], ["N", 0.6522, 0.8014, 0.6308], ["O", 0.4189, 0.5155, 0.9051], ["O", 0.4971, 0.9378, 0.7324], ["O", 0.0095, 0.5655, 0.8547], ["O", 0.6623, 0.3348, 0.9657], ["Nb", 0.9814, 0.6402, 0.6585], ["O", 0.9866, 0.5114, 0.6286], ["N", 0.1646, 0.8232, 0.632], ["O", 0.2899, 0.0432, 0.7462], ["O", 0.5891, 0.3739, 0.9149], ["O", 0.5076, 0.8273, 0.9185], ["Nb", 0.6805, 0.2332, 0.795], ["N", 0.5112, 0.0201, 0.9603], ["O", 0.2626, 0.5263, 0.8593], ["N", 0.6228, 0.2806, 0.7553], ["O", 0.8793, 0.9887, 0.8373], ["Nb", 0.8314, 0.3898, 0.8727], ["O", 0.8225, 0.1669, 0.7915], ["O", 0.3146, 0.8311, 0.8506], ["Hf", 0.3274, 0.8286, 0.9371], ["N", 0.3659, 0.0124, 0.9096], ["Nb", 0.8655, 0.8508, 0.9338], ["N", 0.1602, 0.2288, 0.8477], ["O", 0.0903, 0.322, 0.795], ["O", 0.9914, 0.9834, 0.964], ["O", 0.0595, 0.1744, 0.7409], ["Nb", 0.1967, 0.6556, 0.8673], ["O", 0.2458, 0.2005, 0.9072], ["O", 0.6352, 0.7035, 0.8622], ["O", 0.361, 0.2962, 0.7919], ["O", 0.7896, 0.1533, 0.7321], ["O", 0.1001, 0.3525, 0.9067], ["Nb", 0.9894, 0.277, 0.7605], ["N", 0.4036, 0.3559, 0.7316], ["N", 0.7112, 0.6539, 0.9194], ["O", 0.1754, 0.4511, 0.739], ["O", 0.3524, 0.6753, 0.9634], ["O", 0.3444, 0.4798, 0.6807], ["O", 0.127, 0.3438, 0.9637], ["O", 0.8413, 0.6685, 0.6302], ["Nb", 0.9709, 0.3343, 0.9363], ["O", 0.8279, 0.003, 0.6812], ["N", 0.6093, 0.9662, 0.856], ["O", 0.1862, 0.8304, 0.9647], ["Hf", 0.2189, 0.3241, 0.7133], ["O", 0.6576, 0.1703, 0.6878], ["Nb", 0.207, 0.0231, 0.8948], ["Nb", 0.2524, 0.3663, 0.8803], ["Hf", 0.1598, 0.9944, 0.6587], ["O", 0.3408, 0.1762, 0.9653], ["O", 0.4747, 0.3081, 0.6774], ["Hf", 0.8282, 0.8332, 0.6584], ["O", 0.8537, 0.6777, 0.9658], ["O", 0.841, 0.1739, 0.6293], ["O", 0.7483, 0.5139, 0.865], ["O", 0.3436, 0.6764, 0.6295], ["O", 0.7956, 0.1961, 0.9165], ["N", 0.4811, 0.9893, 0.6302], ["N", 0.9007, 0.4591, 0.9106], ["Hf", 0.3424, 0.2279, 0.8317], ["Nb", 0.3406, 0.8391, 0.6528], ["N", 0.3328, 0.1607, 0.6313], ["Nb", 0.7376, 0.9065, 0.8665], ["Nb", 0.6013, 0.5305, 0.8818], ["O", 0.1796, 0.7291, 0.7316]]}, "definitions": "The barrier for holes is the channel's valence edge less the insulator's, and that for electrons is the insulator's conduction edge less the channel's. By our own rule, the glass's valence edge passes over one filled level for every 20 anions, which in oxides usually puts it 0.2 to 0.7 eV under the highest, and with nitrogen can put it further. Its conduction edge passes over up to as many empty levels that are spread over fewer than ten atoms.", "run_times": ["r²SCAN and HSE06 on the channel's crystal (8 atoms): 8 s on 16 vCPUs (Intel Xeon).", "melt, quench and vibrations of the glass with PET-MAD, 6 runs (105 atoms): 1,470 to 2,579 s each on 4 vCPUs (AMD EPYC).", "r²SCAN relaxation of the glass in the DFT code, 6 runs (105 atoms): 339 to 1,140 s each on 16 vCPUs (AMD EPYC, Intel Xeon).", "levels of the glass in the DFT code, once with HSE06 and twice with dielectric-dependent PBE0, 6 runs (105 atoms): 449 to 666 s each on 16 vCPUs (AMD EPYC, Intel Xeon).", "melt and quench of the insulator on the channel with PET-MAD, 10 runs (274 atoms): 1,014 to 1,806 s each on 16 vCPUs (AMD EPYC, Intel Xeon).", "r²SCAN relaxation of the stack in the DFT code, 10 runs (370 atoms): 288 to 657 s each on 16 vCPUs (AMD EPYC, Intel Xeon)."]}